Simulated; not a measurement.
{"formula": "GdNiO2", "space_group": "C2/m", "property": "relaxed structure and formation energy", "method": {"name": "r²SCAN+U (U = 2.4 eV on Ni)", "program": "dft", "known_error": "On oxides and halides with a U in our tests, it missed measured formation enthalpies by 0.03 eV per atom and volumes by 1% on average. Its competing phases and elements may have used any of our builds. Put on one zero, their energies agreed within 0.13 meV per atom in nine of ten, but about one magnetic run in fifty ended in another state."}, "notes": ["A learned potential took the relaxation's first steps, and DFT finished it. No distortion of lower symmetry was looked for, except any that an order of spins or orbitals brings, so the crystal may be unstable against one.", "The hull is built from a list of measured and predicted phases of these elements, in the same method. Most of those were relaxed by a learned potential and then loosely by DFT, which in a few left the potential's cell as it was.", "The energies of the metals with a U, and of O₂, F₂ and Cl₂, each have a shift that is fitted to measured formation enthalpies.", "The formation energy is relative to ferromagnetic hcp Gd, Ni's fitted energy and O₂'s fitted energy.", "Our list of phases has no other structure of this formula, so none was compared.", "Its gap is called direct or indirect in the zone of the magnetic cell, which is twice as large as the crystal's primitive cell and folds its bands.", "In our tests on oxides, the gap in r²SCAN with a U missed measured ones by 0.5 eV on average, and was about as often too wide as too narrow.", "r²SCAN+U can choose the wrong magnetic order, or give one to a crystal that really has none."], "caution": "Some of these results are doubtful; see the notes after them.", "values": {"formation_energy_eV_per_atom": -2.393, "energy_above_hull_meV_per_atom": 297, "band_gap_eV": 2.29, "gap_is_direct": false, "least_direct_gap_eV": 2.35, "density_g_per_cm3": 6.41, "volume_Å3_per_atom": 16.06, "magnetic_order": "antiferromagnetic", "kind_of_order_is_decided_in_this_method": true, "net_moment_μB_per_formula_unit": 0.0, "dimensions_of_bonding": 3, "is_polar": false, "nearest_neighbours_Å": {"Ni–O": 1.81, "Gd–O": 2.32}, "neighbours": {"Gd": "6 O (4 at 2.32 and 2 at 2.33 Å) [GdO₆ octahedron, angles 77 to 103°]", "Ni": "2 O at 1.81 Å (180° apart)", "O": "1 Ni at 1.81 Å and 3 Gd (2 at 2.32 and 1 at 2.33 Å)"}, "shortest_distances_of_other_pairs_Å": {"Gd–Ni": 3.44, "Gd–Gd": 3.61, "Ni–Ni": 3.61}, "lowest_mixture_of_other_formulas": [{"formula": "Gd2O3", "space_group": "Ia-3", "share_of_atoms": 0.625, "formation_energy_eV_per_atom": -3.81, "structure_is_from": "the Materials Project"}, {"formula": "NiO", "space_group": "Fm-3m", "share_of_atoms": 0.25, "formation_energy_eV_per_atom": -1.234, "structure_is_from": "the Materials Project"}, {"formula": "Ni", "share_of_atoms": 0.125}], "energy_above_that_mixture_meV_per_atom": 297}, "structure": {"cell": {"a": 6.304, "b": 3.609, "c": 6.118, "beta": 112.65}, "sites": [["Gd", "2a", 0, 0, 0], ["Ni", "2d", 0, 0.5, 0.5], ["O", "4i", 0.4002, 0, 0.1799]], "relaxed_in": "r²SCAN+U (U = 2.4 eV on Ni)", "before_relaxation": {"source": "a calculated one from the Alexandria database", "space_group": "C2/m", "cell": {"a": 6.264, "b": 3.651, "c": 6.017, "beta": 108.28}, "sites": [["Gd", "2a", 0, 0, 0], ["Ni", "2d", 0, 0.5, 0.5], ["O", "4i", 0.3883, 0, 0.1806]]}}, "notes_on_the_results": {"notes": ["Through its 6 O, Gd shares edges with 6 Gd. That count leaves out Ni.", "The lowest calculated mixture of competing phases rests on the fitted energy of Ni, with which that metal's compounds are usually off by 0.1 eV for each of its atoms, and seldom by over 0.3. Alloys and other metal-rich compounds of Ni are left out in r²SCAN+U, and one of them might lower the mixture.", "In rougher runs, whose k-points may differ, another magnetic order lies only 2.2 meV per Gd or Ni atom above the one that is given, and has a gap in r²SCAN+U that is about 0.4 eV narrower.", "Occupations of the d shells' natural orbitals, out of 1 for each spin, with U = 2.4 eV on Ni: Ni, majority 1.00, 0.99 × 3, 0.84 and minority 0.99, 0.98 × 2, 0.77, 0.07."]}, "run_times": {"relaxation_and_ground_state": ["The learned potential PET-OMat, first guess at the structure, which DFT may not use (4 atoms): 9 s on 4 vCPUs (AMD EPYC).", "r²SCAN+U single point, 6 runs (spin-polarised): from 7 s (4 atoms, 120 k-points) to 23 s (4 atoms, 600 k-points) on 4 vCPUs, summing to 88 s.", "r²SCAN+U relaxation, 4 runs (4 atoms, spin-polarised): from 9 s (160 k-points, 5 steps) to 19 s (160 k-points, 7 steps) on 4 vCPUs (Intel Xeon 6975P-C), summing to 56 s.", "r²SCAN+U relaxation, 2 runs (spin-polarised, 7 steps): 16 s (4 atoms, 576 k-points) and 22 s (8 atoms, 288 k-points) on 16 vCPUs (AMD EPYC).", "r²SCAN+U single point, 26 runs (spin-polarised, light settings): from 10 s (4 atoms, 160 k-points) to 24 s (8 atoms, 96 k-points) on 4 vCPUs (AMD EPYC), summing to 6.9 min.", "r²SCAN+U single point, 3 runs (8 atoms, spin-polarised, light settings): from 10 s to 12 s (both of those: 250 k-points) on 16 vCPUs (AMD EPYC), summing to 34 s.", "r²SCAN+U single point with band energies, 2 runs (8 atoms, 288 k-points, bands at 120 k-points, spin-polarised): 29 to 43 s each on 4 vCPUs.", "r²SCAN+U single point with band energies (8 atoms, 288 k-points, bands at 120 k-points, spin-polarised): 4.0 min on 4 vCPUs (Intel Xeon 6975P-C).", "r²SCAN+U single point with band energies, 2 runs (8 atoms, 288 k-points, spin-polarised): 45 s (bands at 24 k-points) and 1.7 min (bands at 120 k-points) on 16 vCPUs (AMD EPYC).", "r²SCAN+U single point with band energies, 2 runs (8 atoms, 288 k-points, bands at 8 k-points, spin-polarised): 22 s each on one H100 GPU.", "Together these used 1.9 vCPU-hours and 44 s of an H100."]}}